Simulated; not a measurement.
{"formula": "Hg2TcF5", "space_group": "C2/m", "property": "plasma frequency and Fermi velocity", "method": {"name": "r²SCAN+rVV10", "program": "The DFT code and BoltzTraP2 26.3.1", "known_error": "In our tests on 28 metals, its plasma frequencies missed the measured ones by 13% in the median and were mostly too high, most of all in the magnets Fe and FeSn, at 1.7 and 2.6 times the measured."}, "notes": ["BoltzTraP2 interpolated the bands from 1092 irreducible k-points. The sums over the Fermi surface are at 300 K, without spin–orbit coupling. The plasma frequency is Drude's, unscreened. All electrons are taken to have one mean free path λ, which isn't calculated. Correlations that make electrons heavier are left out.", "These are the figures of the magnetic order that is given, and can change much with that order.", "The remaining notes are on the crystal's structure and ground state.", "Without a U, r²SCAN+rVV10 can turn an insulating oxide or halide with moments into a metal.", "r²SCAN+rVV10 can give a metal moments that are too large, or that the real one lacks, and can choose the wrong order."], "caution": "Some of these results are doubtful; see the notes after them.", "structure": {"cell": {"a": 4.169, "b": 12.033, "c": 5.848, "beta": 108.57}, "sites": [["Hg", "4g", 0, 0.3195, 0], ["Tc", "2c", 0, 0, 0.5], ["F", "2d", 0, 0.5, 0.5], ["F", "4h", 0, 0.1589, 0.5], ["F", "4i", 0.1848, 0, 0.8506]], "relaxed_in": "r²SCAN+rVV10", "starting_structure": "a calculated one from the Alexandria database"}, "values": {"plasma_frequency_eV": 3.05, "rms_fermi_velocity_1e5_m_per_s": 7.49, "resistivity_times_mean_free_path_1e-16_ohm_m2": 41.6, "lowest_plasma_frequency_eV": 0.44, "highest_plasma_frequency_eV": 5.2, "resistivity_times_mean_free_path_along_best_axis_1e-16_ohm_m2": 14.5, "resistivity_times_mean_free_path_along_worst_axis_1e-16_ohm_m2": null, "spin_polarisation_of_current_percent": 28}, "ground_state": {"method": "r²SCAN+rVV10", "program": "dft", "energy_above_hull_meV_per_atom": 60, "magnetic_order": "ferromagnetic", "kind_of_order_is_decided_in_this_method": false}, "notes_on_the_results": {"notes": ["The plasma frequency is 5.20 eV along a, 0.78 along b and 0.44 normal to the ab plane, with a root mean square of 3.05.", "The resistivity times λ is 14.5 × 10⁻¹⁶ Ω m² along a, 449 along b and 1100 normal to the ab plane, with a harmonic mean of 41.6. A product of over 999 isn't given as a value, since it is only rough, and the k-mesh's noise can make it far too low.", "The mean plasma frequency is 2.44 eV for the majority spin and 1.82 eV for the minority spin, which add in squares. In these sums the two spins have 0.08 and 0.03 states per eV and atom, with root-mean-square velocities of 7.21 and 8.08 × 10⁵ m/s. With one relaxation time, the current's spin polarisation is 28%, in favour of the majority spin.", "Its free electrons move almost only along one direction. Such a metal often opens a gap by a Peierls distortion, which needs a larger cell or less symmetry than the relaxation allows.", "The remaining notes are on the crystal's structure and ground state.", "The crystal's relaxation began in space group Cm with 8 atoms in the primitive cell, and ended within 0.03 Å of the higher symmetry of space group C2/m.", "The crystal's strongest bonds, judged by their lengths, formed chains before its relaxation, and now form a three-dimensional network.", "The magnetic order is undecided, since the lowest states are too close to rank with confidence."]}, "run_times": {"this_property": ["r²SCAN+rVV10 single point with band energies, 6 runs (8 atoms, 648 k-points, spin-polarised): from 16 s (bands at 438 k-points) to 43 s (bands at 177 k-points) on 16 vCPUs, summing to 2.3 min.", "BoltzTraP2, band interpolation and Boltzmann transport, 3 runs (8 atoms, 3 bands): from 5 s (177 irreducible k-points) to 7 s (438 irreducible k-points) on 4 vCPUs (AMD EPYC), summing to 17 s.", "Together these used 38 vCPU-minutes."]}}